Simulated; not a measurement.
{"formula": "AlTiO3", "space_group": "P1", "property": "electronic permittivity and Born charges", "method": {"name": "HSE06 perturbation theory, with the ions held, on the structure from r²SCAN+U (U = 1.4 eV on Ti), in its magnetic order", "program": "dft", "known_error": "In our tests of HSE06 on 15 magnetic insulators, beside four in which it gave no value or didn't finish, the electronic permittivity was typically 6% from the measured one, and no crystal's mean error was much over 10%, except in two compounds of Eu, whose values were 20 and 51% too high."}, "notes": ["The indices and the reflectance, at normal incidence, hold well below the gap and above the vibrations, and the polarisability is by Clausius and Mossotti's relation. A single permittivity is a mean over directions, and the single index and the reflectance follow from the mean electronic permittivity. The principal indices are listed lowest first, and the birefringence is their spread.", "Tensors have x along a and y in the plane of a and b, and a Born tensor is that of the atom at its site's listed position, with a row for each direction of the field. An element's sites are numbered in the structure's order.", "The structure's stability wasn't tested in HSE06.", "The remaining notes are on the crystal's structure and ground state.", "The crystal's structure is within 0.1 Å of space group P-1.", "r²SCAN+U can choose the wrong magnetic order, or give one to a crystal that really has none.", "A U can give moments to a compound with one d electron that really has none, as it does the metal SrVO₃, and VO₂, whose ions really pair.", "With a U, an order of the d orbitals can distort a crystal far more than it really does."], "caution": "Some of these results are doubtful; see the notes after them.", "structure": {"cell": {"a": 4.926, "b": 4.933, "c": 5.328, "alpha": 63.46, "beta": 63.83, "gamma": 60.2}, "sites": [["Al", "1a", 0, 0, 0], ["Al", "1a", 0.3038, 0.3044, 0.0909], ["Ti", "1a", 0.5147, 0.5011, 0.4851], ["Ti", "1a", 0.7854, 0.8113, 0.6061], ["O", "1a", 0.1069, 0.7061, 0.8117], ["O", "1a", 0.2078, 0.5893, 0.2889], ["O", "1a", 0.3817, 0.0916, 0.8098], ["O", "1a", 0.6009, 0.9258, 0.2712], ["O", "1a", 0.7113, 0.3762, 0.8073], ["O", "1a", 0.9366, 0.199, 0.2771]], "relaxed_in": "r²SCAN+U (U = 1.4 eV on Ti)", "starting_structure": "a calculated one from the Alexandria database"}, "values": {"electronic_permittivity": 4.49, "refractive_index": 2.12, "principal_refractive_indices": [1.963, 2.071, 2.307], "birefringence": 0.343, "reflectance_below_the_gap": 0.129, "electronic_polarisability_Å3_per_formula_unit": 6.19, "electronic_permittivity_tensor": [[4.55, 0.47, 0.1], [0.47, 5.03, -0.03], [0.1, -0.03, 3.88]], "born_charges_e": [{"site": "Al1", "mean": 3.29, "tensor": [[3.15, -0.22, 0.16], [0.08, 3.12, 0.04], [-0.03, -0.01, 3.6]]}, {"site": "Al2", "mean": 3.28, "tensor": [[3.11, -0.06, 0.1], [0.16, 3.13, 0], [-0.01, 0.03, 3.6]]}, {"site": "Ti1", "mean": 3.49, "tensor": [[4.5, 0.12, 0.39], [0.36, 2.85, 0.26], [0.43, 0.19, 3.13]]}, {"site": "Ti2", "mean": 3.38, "tensor": [[2.93, -0.43, -0.34], [-0.64, 4.12, -0.1], [-0.22, 0.12, 3.08]]}, {"site": "O1", "mean": -2.28, "tensor": [[-2.52, 0.34, -0.43], [0.27, -2.09, -0.38], [-0.52, -0.35, -2.22]]}, {"site": "O2", "mean": -2.46, "tensor": [[-2.83, 0.32, -0.54], [0.28, -2.3, -0.28], [-0.65, -0.28, -2.25]]}, {"site": "O3", "mean": -2.19, "tensor": [[-2.03, -0.06, 0.46], [-0.11, -2.31, -0.29], [0.58, -0.53, -2.24]]}, {"site": "O4", "mean": -2.17, "tensor": [[-2.19, 0.09, -0.22], [-0.28, -2.07, 0.5], [-0.03, 0.62, -2.27]]}, {"site": "O5", "mean": -2.24, "tensor": [[-2.15, -0.13, -0.07], [-0.17, -2.32, 0.6], [-0.08, 0.54, -2.24]]}, {"site": "O6", "mean": -2.11, "tensor": [[-1.98, 0.03, 0.5], [0.05, -2.14, -0.35], [0.53, -0.34, -2.19]]}]}, "ground_state": {"method": "r²SCAN+U", "program": "dft", "energy_above_hull_meV_per_atom": 33, "magnetic_order": "antiferromagnetic"}, "notes_on_the_results": {"notes": ["Where the gap without exact exchange is narrow or closed, as it is here, HSE06's electronic permittivity can be far off.", "The remaining notes are on the crystal's structure and ground state.", "The crystal's relaxation began in space group R-3 with 10 atoms in the primitive cell, and didn't keep that symmetry."]}, "run_times": {"this_property": ["HSE06 single point (20 atoms, 48 k-points, spin-polarised): 6.9 min on 16 vCPUs (AMD EPYC).", "HSE06 DFPT permittivity and Born charges with their ground state (20 atoms, 48 k-points, spin-polarised): 52 min on 32 vCPUs (AMD EPYC).", "Together these used 30 vCPU-hours."]}}